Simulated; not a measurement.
{"formula": "CaP2O6", "space_group": "Cc", "property": "point defect", "of": {"defect": "N on O's site", "site": ["O", "4a", 0.1126, 0.1048, 0.5414]}, "method": {"name": "HSE06 supercell at one k-point, with the atoms held where r²SCAN left them after a search in PBEsol, and corrected for its size, with a higher spin's energy counted from its closed shell's by a second code", "program": "VASP 6.6.1, with our DFT code for the band gap and the permittivities, our DFT code for the energy of a higher spin against its closed shell, and pydefect 0.10.1 for the correction", "known_error": "Only two deep acceptors' levels were checked, which were 0.06 and 0.13 eV deeper than measured. None of those checks against measurement had a state whose energy was counted from its closed shell's by a second code, as one is here."}, "notes": ["Charges from +1 to −1 were calculated, in a supercell of 144 atoms whose images lie 13.5 Å apart. There, at one mean-value k-point, away from Γ, VASP relaxed eleven defect structures with PBEsol, and then, with r²SCAN, the best at each charge that the defect held. A relaxation stops, often at its first step in the second functional, once it is predicted to gain under 4 meV more in the first or 8 meV in the second, and that gain is counted. One that runs out of steps may have up to 50 meV left. The size correction (after Kumagai and Oba) uses a static permittivity of 5.8 to 13.6 by axis. Of three sites it is on the one that is lowest at a charge of −1, by 1.34 and 1.41 eV in PBEsol. Its other charges were started only there, and on another site its levels may differ. Of the 24 sites that O has, only three were calculated.", "The remaining notes are on the crystal's structure and ground state.", "A real form can lie above another if it is made at high pressure or temperature. DFT can also misrank two forms, as r²SCAN puts rutile above anatase, and hcp Co above bcc.", "The gap in r²SCAN is typically 20 to 30% too narrow, by our tests."], "caution": "Some of these results are doubtful; see the notes after them.", "structure": {"cell": {"a": 13.694, "b": 20.015, "c": 6.757, "beta": 94.62}, "sites": [["Ca", "4a", 0, 0.0526, 0], ["Ca", "4a", -0.0005, 0.432, 0.508], ["Ca", "4a", 0.2429, 0.3096, 0.5157], ["Ca", "4a", 0.2569, 0.1919, 0.9923], ["P", "4a", 0.0733, 0.2939, 0.1738], ["P", "4a", 0.0854, 0.1681, 0.6642], ["P", "4a", 0.1696, 0.0703, 0.3736], ["P", "4a", 0.1854, 0.4452, 0.8353], ["P", "4a", 0.3173, 0.445, 0.1964], ["P", "4a", 0.3497, 0.0674, 0.6288], ["P", "4a", 0.4196, 0.1774, 0.3646], ["P", "4a", 0.4368, 0.3131, 0.8367], ["O", "4a", 0.0163, 0.2299, 0.2362], ["O", "4a", 0.0295, 0.3059, 0.951], ["O", "4a", 0.0558, 0.3516, 0.3047], ["O", "4a", 0.0768, 0.146, 0.873], ["O", "4a", 0.1029, 0.0159, 0.2922], ["O", "4a", 0.109, 0.4895, 0.9065], ["O", "4a", 0.1126, 0.1048, 0.5414], ["O", "4a", 0.1565, 0.2236, 0.6451], ["O", "4a", 0.1522, 0.3902, 0.6963], ["O", "4a", 0.1785, 0.2745, 0.1696], ["O", "4a", 0.2069, 0.1196, 0.2351], ["O", "4a", 0.2505, 0.4124, 0.0183], ["O", "4a", 0.2586, 0.0347, 0.502], ["O", "4a", 0.2658, 0.4856, 0.7288], ["O", "4a", 0.3183, 0.1124, 0.7867], ["O", "4a", 0.3172, 0.4007, 0.3732], ["O", "4a", 0.3396, 0.2787, 0.8297], ["O", "4a", 0.3515, 0.2301, 0.4209], ["O", "4a", 0.4037, 0.1073, 0.4674], ["O", "4a", 0.4174, 0.0121, 0.6981], ["O", "4a", 0.4175, 0.4629, 0.1406], ["O", "4a", 0.4217, 0.1623, 0.1483], ["O", "4a", 0.4393, 0.3802, 0.745], ["O", "4a", 0.4789, 0.3134, 0.0656]], "relaxed_in": "r²SCAN", "starting_structure": "a measured one from the Crystallography Open Database"}, "values": {"host_band_gap_eV": 7.69, "stable_charges": [1, 0, -1], "transition_levels": [{"charges": "+1/0", "above_valence_band_eV": null, "below_conduction_band_eV": null}, {"charges": "0/-1", "above_valence_band_eV": 2.52, "below_conduction_band_eV": 5.17}]}, "ground_state": {"method": "r²SCAN", "program": "our DFT code", "energy_above_hull_meV_per_atom": 18, "magnetic_order": "none"}, "notes_on_the_results": {"notes": ["VASP then ran HSE06 on three of the defect's structures and on the perfect cell, with the atoms held. Those are the states that were stable in r²SCAN or might become so, and the hybrid hasn't tested any other charge. The valence-band top is the perfect cell's highest level, moved by r²SCAN's step from its k-point to the true top, and the gap of 7.7 eV is HSE06's by our DFT code.", "As the Fermi level rises through the gap, the defect's charge goes from +1 to 0, then −1. (0/−1) lies 2.52 eV above the valence-band top and 5.17 eV below the conduction-band bottom.", "At a charge of −1, it has 2 P at 1.55 Å, where O had 2 P at 1.58 Å. At a charge of 0, with one unpaired electron and 59% of the atoms' spin on one N, it has 2 P at 1.59 Å, where O had 2 P at 1.58 Å, and lies 0.3 Å off the site. At a charge of +1, with two unpaired electrons and 64% of the atoms' spin on one N, it has 2 P at 1.69 Å, where O had 2 P at 1.58 Å.", "Where a closed shell's last filled and first empty orbitals lay close in energy and were at least partly localised, our DFT code relaxed it in r²SCAN both without spin and as a triplet. For the charge of +1, where they lay 0.05 eV apart, the triplet was then relaxed in VASP too, and there it lies 0.47 eV lower than the closed shell, and so takes its place. Our DFT code then ran HSE06 on both spins, each held at its own structure in r²SCAN. The higher spin's energy is VASP's for the closed shell plus our DFT code's difference, and its atoms' spins are our DFT code's, by Hirshfeld's partition. In HSE06 the triplet at +1 is 0.87 eV lower than the closed shell, and takes its place. No state with opposed spins and no net moment was sought.", "At a charge of +1, HSE06 leaves a force of 0.8 eV/Å, net of any in the perfect cell, on an atom, so that state might gain up to some tenths of an eV by relaxing.", "Each charge's spin was chosen at a k-point that splits degenerate levels, and in PBEsol unless another came close there or a triplet was run as above, so a higher one may be the true one. Only the nearest neighbours are listed, so longer bonds may be left out.", "In the study in r²SCAN, the last hole at a charge of +1 is bound hardly more deeply, if at all, than one that traps itself in the perfect crystal, which gains 1.01 eV with its self-interaction avoided. So it may belong or pass to the host, and that charge may not be stable. HSE06 often makes so wide a gap too narrow, by a few tenths of an eV or, in the widest, by over 2 eV, so levels may lie further from one edge or both than is given, and one just inside the true gap may be missed.", "With two or more holes, this defect may have a lower structure than the search found, since the atoms around it can then bond or move in more ways than were tried. So the values that this is likeliest to change aren't given, and the others are for the structures that were found.", "The remaining notes are on the crystal's structure and ground state.", "The crystal lies 18 meV per atom above another structure of this formula, a measured one (COD 4000621) in space group Cc too but with its atoms arranged differently."]}, "run_times": {"this_property": ["Our DFT code, r²SCAN single point (72 atoms, 12 k-points): 14 s on 16 vCPUs (AMD EPYC).", "Our DFT code, HSE06 single point with band energies (72 atoms, 6 k-points, bands at 1 k-point): 6.5 min on 32 vCPUs (AMD EPYC).", "Our DFT code, r²SCAN single point with band energies (72 atoms, 24 k-points, bands at 4 k-points): 42 s on 16 vCPUs (AMD EPYC).", "Our DFT code, r²SCAN DFPT Γ-point phonons, permittivity and Born charges with their ground state (72 atoms, 12 k-points, further k-points of its own for the field's response): 9.6 min on 16 vCPUs (AMD EPYC).", "pydefect, finite-size charge corrections, 15 runs: 2 to 4 s each on 4 vCPUs (AMD EPYC), summing to 35 s.", "Our DFT code, r²SCAN relaxation of a supercell's atoms, to compare its spins (144 atoms, 1 k-point, 4 steps): 12 min on 4 vCPUs (Intel Xeon).", "Our DFT code, r²SCAN relaxation of a supercell's atoms, to compare its spins (144 atoms, 1 k-point, spin-polarised, 7 steps): 8.2 min on 16 vCPUs (Intel Xeon).", "Our DFT code, HSE06 single point of a supercell, to compare its spins, 2 runs (144 atoms, 1 k-point): 12 min (spin-polarised) and 18 min on 4 vCPUs (Intel Xeon).", "Its runs, timed or not, include those on the perfect crystal, and the semilocal search for the defect's structures."]}}